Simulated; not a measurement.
{"formula": "KCuThS3", "space_group": "Cmcm", "property": "electronic permittivity and Born charges", "method": {"name": "HSE06 perturbation theory, with the ions held, on the structure from r²SCAN", "program": "dft", "known_error": "In our tests of HSE06 on 19 crystals without moments, the electronic permittivity was typically 2% from the measured one, and at worst 35% too low."}, "notes": ["The indices and the reflectance, at normal incidence, hold well below the gap and above the vibrations, and the polarisability is by Clausius and Mossotti's relation. A single permittivity is a mean over directions, and the single index and the reflectance follow from the mean electronic permittivity. The principal indices are listed lowest first, and the birefringence is their spread.", "Tensors have x along a and y in the plane of a and b, and a Born tensor is that of the atom at its site's listed position, with a row for each direction of the field. An element's sites are numbered in the structure's order.", "The structure's stability wasn't tested in HSE06.", "The values leave out spin–orbit coupling.", "The remaining notes are on the crystal's structure and ground state.", "r²SCAN puts Cu's and Ag's filled d levels too high, so such a compound's gap is typically 0.6 to 1.1 eV too narrow, and can close."], "caution": "Some of these results are doubtful; see the notes after them.", "values": {"electronic_permittivity": 4.87, "refractive_index": 2.21, "principal_refractive_indices": [1.917, 2.332, 2.346], "birefringence": 0.429, "reflectance_below_the_gap": 0.142, "electronic_polarisability_Å3_per_formula_unit": 20.3, "electronic_permittivity_tensor": [[5.44, 0, 0], [0, 3.67, 0], [0, 0, 5.5]], "born_charges_e": [{"site": "K", "mean": 1.34, "tensor": [[1.14, 0, 0], [0, 1.71, 0], [0, 0, 1.17]]}, {"site": "Cu", "mean": 0.31, "tensor": [[0.54, 0, 0], [0, 0.29, 0], [0, 0, 0.11]]}, {"site": "Th", "mean": 4.83, "tensor": [[6.12, 0, 0], [0, 2.21, 0.37], [0, 0.28, 6.16]]}, {"site": "S1", "mean": -2.22, "tensor": [[-1.66, 0, 0], [0, -1.06, 0], [0, 0, -3.95]]}, {"site": "S2", "mean": -2.13, "tensor": [[-3.07, 0, 0], [0, -1.57, 0.19], [0, 0.41, -1.74]]}]}, "structure": {"cell": {"a": 4.085, "b": 13.931, "c": 10.594}, "sites": [["K", "4c", 0, 0.256, 0.25], ["Cu", "4c", 0, 0.5314, 0.25], ["Th", "4a", 0, 0, 0], ["S", "4c", 0, 0.936, 0.25], ["S", "8f", 0, 0.3747, 0.5701]], "relaxed_in": "r²SCAN", "starting_structure": "a measured one from the Crystallography Open Database"}, "ground_state": {"method": "r²SCAN", "program": "dft", "energy_above_hull_meV_per_atom": 0, "magnetic_order": "none"}, "notes_on_the_results": {"notes": ["Those differ slightly, which adds to the error of any difference between the runs, and can by itself fail a check.", "The field's first k-mesh was too coarse, so HSE06's response is from a finer one."]}, "run_times": {"this_property": ["HSE06 single point (12 atoms, 20 k-points): 15 s on 16 vCPUs (AMD EPYC).", "HSE06 DFPT permittivity and Born charges with their ground state (12 atoms, 20 k-points): 17 min on 16 vCPUs (AMD EPYC).", "r²SCAN DFPT permittivity and Born charges with their ground state (12 atoms, 20 k-points): 2.2 min on 4 vCPUs (AMD EPYC).", "r²SCAN DFPT permittivity and Born charges with their ground state (12 atoms, 81 k-points, further k-points of its own for the field's response): 33 s on 16 vCPUs (AMD EPYC).", "HSE06 DFPT permittivity and Born charges with their ground state (12 atoms, 81 k-points, further k-points of its own for the field's response): 2.0 min on 32 vCPUs (AMD EPYC).", "Together these used 6.0 vCPU-hours."]}}